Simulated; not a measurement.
{"formula": "Zn2GeSiN4", "space_group": "I-4", "property": "point defect", "of": {"defect": "Si on Ge's site"}, "method": {"name": "DD-RSH-CAM supercell at one k-point, with the atoms held where r²SCAN left them after a search in PBEsol, and corrected for its size", "program": "VASP 6.6.1, with our DFT code for the band gap and the permittivities, and pydefect 0.10.1 for the correction", "known_error": "This sort of defect wasn't checked systematically, but donors' levels deeper than 0.1 eV were 0.4 eV from measured ones on average, and anion vacancies' 0.2 eV."}, "notes": ["Charges from +2 to −2 were calculated, in a supercell of 80 atoms whose images lie 9.6 Å apart. There, at one mean-value k-point, away from Γ, VASP relaxed 15 defect structures with PBEsol, and then, with r²SCAN, the best at each charge that the defect held. A relaxation stops, often at its first step in the second functional, once it is predicted to gain under 4 meV more in the first or 8 meV in the second, and that gain is counted. One that runs out of steps may have up to 50 meV left. The size correction (after Kumagai and Oba) uses a static permittivity of 9.5 to 9.8 by axis.", "An electron that might trap itself beside it wasn't sought. This Si has no valence electron left to give once the defect's charge is 0, so at +2 the further holes are on the host's atoms. Only the nearest neighbours are listed, so longer bonds may be left out.", "The remaining notes are on the crystal's structure and ground state.", "The gap in r²SCAN is typically 20 to 30% too narrow, by our tests."], "caution": "Some of these results are doubtful; see the notes after them.", "structure": {"cell": {"a": 4.496, "c": 8.515}, "sites": [["Zn", "2a", 0, 0, 0], ["Zn", "2c", 0, 0.5, 0.25], ["Ge", "2b", 0, 0, 0.5], ["Si", "2d", 0, 0.5, 0.75], ["N", "8g", 0.2059, 0.2607, 0.6299]], "relaxed_in": "r²SCAN", "starting_structure": "a calculated one from the Open Quantum Materials Database"}, "values": {"host_band_gap_eV": 4.59, "stable_charges": [2, 0], "further_charges_may_be_stable": true, "transition_levels": [{"charges": "+2/0", "above_valence_band_eV": 0.08, "below_conduction_band_eV": 4.51}]}, "ground_state": {"method": "r²SCAN", "program": "our DFT code", "energy_above_hull_meV_per_atom": 9, "magnetic_order": "none"}, "notes_on_the_results": {"notes": ["VASP then ran DD-RSH-CAM on two of the defect's structures and on the perfect cell, with the atoms held. Those are the states that were stable in r²SCAN or might become so, and the hybrid hasn't tested any other charge. The valence-band top is the perfect cell's highest level, moved by r²SCAN's step from its k-point to the true top, and the gap of 4.6 eV is DD-RSH-CAM's by our DFT code. DD-RSH-CAM's share of exact exchange falls from 100% at short range to 19% at long range, which is the inverse of the crystal's electronic permittivity, and is half way between at 0.3 Å.", "As the Fermi level rises through the gap, the defect's charge goes from +2 to 0. (+2/0) lies 0.08 eV above the valence-band top and 4.51 eV below the conduction-band bottom. It takes more than one electron at once, and there the charge +1 lies at most 0.08 eV higher (which is what a free hole adds to the charge of 0), so the size of any negative U isn't known. No negative state was found to be stable in the gap.", "Counting from the valence-band top, the study from r²SCAN's energies, in HSE06's gap of 4.0 eV, has no level in the gap.", "At a charge of 0, it has 4 N at 1.76 Å, where Ge had 4 N at 1.86 Å. At a charge of +2, it has 4 N at 1.69 to 1.75 Å, where Ge had 4 N at 1.86 Å.", "That near the valence-band top, and at so high a charge, (+2/0) may not lie in the gap at all, given the error of the correction for the cell's size.", "Another form of this crystal is 4 meV per atom lower, so this one may be unstable to a distortion that this supercell can't hold."]}, "run_times": {"this_property": ["Our DFT code, r²SCAN DFPT permittivity and Born charges with their ground state (8 atoms, 5×5×5 k-mesh, further k-points of its own for the field's response): 27 s on 4 vCPUs (AMD EPYC).", "Our DFT code, RPA@r²SCAN dielectric matrix at one q-point with its ground state (8 atoms, 9 k-points, 772 empty bands, 150 eV screening cutoff): 15 s on 4 vCPUs (AMD EPYC).", "Our DFT code, DD-RSH-CAM single point (8 atoms, 75 k-points): 12 s on 16 vCPUs (AMD EPYC).", "Our DFT code, DD-RSH-CAM's screened stand-in single point with band energies (8 atoms, 75 k-points, bands at 3 k-points): 29 s on 16 vCPUs (AMD EPYC).", "Our DFT code, r²SCAN single point (8 atoms, 5×5×5 k-mesh): 5 s on 4 vCPUs (AMD EPYC).", "Our DFT code, HSE06 single point with band energies (8 atoms, 75 k-points, bands at 3 k-points): 25 s on 16 vCPUs (AMD EPYC).", "Our DFT code, r²SCAN single point with band energies (8 atoms, 245 k-points, bands at 4 k-points): 7 s on 4 vCPUs (AMD EPYC).", "Our DFT code, r²SCAN DFPT Γ-point phonons, permittivity and Born charges with their ground state (8 atoms, 5×5×5 k-mesh, further k-points of its own for the field's response): 21 s on 16 vCPUs (Intel Xeon).", "pydefect, finite-size charge corrections, 16 runs: 2 to 5 s each on 4 vCPUs (AMD EPYC), summing to 42 s.", "Its runs, timed or not, include those on the perfect crystal, and the semilocal search for the defect's structures."]}}